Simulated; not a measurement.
{"formula": "RbPSe6", "space_group": "Pca2_1", "property": "the gap in a hybrid made for molecules, with unscreened exchange at long range", "method": {"name": "a long-range corrected hybrid, starting from the crystal as relaxed in r²SCAN+rVV10", "program": "dft", "settings": {"hybrid": "CAM-B3LYP"}, "run_in": "CAM-B3LYP", "as_run": ["The DFT code calculated the crystal as relaxed in r²SCAN+rVV10, with no atom moved, in CAM-B3LYP, which has 19% exact exchange at short range and 65% at long range, with parameters fitted to molecules."], "in_general": "CAM-B3LYP (Yanai et al., 2004) and LC-ωPBE (Vydrov and Scuseria, 2006) lack a crystal's screening. Spin–orbit coupling and zero-point motion are left out. Allowing for those, in our tests CAM-B3LYP's gaps were 1 to 3 eV too wide in semiconductors and main-group oxides, and LC-ωPBE's 4 to 5, reaching 5 and 7 with partly filled d shells. CAM-B3LYP was within about 1 eV in alkali halides and alkaline-earth fluorides. The DFT code gives the levels and the moments. Our own scripts find the band edges, taking levels between the k-mesh's points from a like hybrid of shorter range."}, "notes": ["The DFT code calculated the crystal as relaxed in r²SCAN+rVV10, with no atom moved, in CAM-B3LYP, which has 19% exact exchange at short range and 65% at long range, with parameters fitted to molecules."], "structure": {"cell": {"a": 11.792, "b": 6.852, "c": 11.414}, "sites": [["Rb", "4a", 0.1317, 0.185, 0], ["P", "4a", 0.1659, 0.7714, 0.3091], ["Se", "4a", 0.0833, 0.6735, 0.1348], ["Se", "4a", 0.1051, 0.2559, 0.6889], ["Se", "4a", 0.1246, 0.0749, 0.3384], ["Se", "4a", 0.1297, 0.9327, 0.6098], ["Se", "4a", 0.1354, 0.5629, 0.4477], ["Se", "4a", 0.1456, 0.7352, 0.7798]], "relaxed_in": "r²SCAN+rVV10", "starting_structure": "a measured one from the Crystallography Open Database"}, "values": {"band_gap_by_CAM-B3LYP_in_eV": 5.3}, "notes_on_the_results": {"notes": ["Band gap (CAM-B3LYP): 5.30 eV, indirect, from Γ to the zone-boundary point k = (0.5, 0, 0). At their nearest, the two edges' k-points lie 0.27 Å⁻¹ apart. The least direct gap is 5.33 eV, at the zone-boundary point k = (0.5, 0, 0). r²SCAN+rVV10's own gap is 2.11 eV, from a point near k = (0.5, 0.09, 0.27) to the zone-boundary point k = (0.5, 0, 0), and its least direct gap is 2.13 eV. Here k is in the reciprocal axes of the conventional cell."]}, "run_times": {"this_calculation": ["CAM-B3LYP single point (32 atoms, 8 k-points): 2.7 min on 32 vCPUs (AMD EPYC).", "The DFT code, double-range-separated hybrid single point with band energies (32 atoms, 8 k-points, bands at 7 k-points): 5.2 min on 32 vCPUs (AMD EPYC).", "Together these used 4.2 vCPU-hours."]}}